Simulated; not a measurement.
{"formula": "K2NpO2Cl4", "space_group": "C2/m", "property": "magnetic ordering temperature, exchange couplings and magnons", "method": {"name": "r²SCAN+U (U = 1 eV on Np) fit to collinear orders' energies, with a classical Monte Carlo", "program": "The DFT code and UppASD 6.0.2", "known_error": "Our tests had too few crystals with such spins to give its error."}, "notes": ["These values belong to the calculated collinear order, which may well not be the real one, and another order would have others.", "The couplings are from the energies of collinear orders, with the relaxed crystal held. 18 runs were made, in cells of up to 36 atoms. The k-meshes have 12 to 24 points.", "The Curie–Weiss temperature is much rougher than an ordering temperature, and can have the wrong sign where couplings compete.", "With the same couplings, quantum spins S would have mean-field and Curie–Weiss temperatures (S + 1)/S times as large as these classical ones.", "With a U the couplings and magnons may still be too strong. Classical spins order too low, which can hide that in the temperature.", "The remaining notes are on the crystal's structure and ground state.", "The ground state's moments on neptunium are the spins alone, without the orbital moments that spin–orbit coupling brings. The real moments on neptunium, and their order, may be quite different, or they may vanish.", "With spin–orbit coupling a gap in r²SCAN+U is usually too narrow, so it needn't be nearer the real one than the gap without.", "r²SCAN+U can choose the wrong magnetic order, or give one to a crystal that really has none."], "caution": "Some of these results are doubtful; see the notes after them.", "values": {"curie_temperature_K": null}, "structure": {"cell": {"a": 11.25, "b": 7.463, "c": 5.4, "beta": 82.92}, "sites": [["K", "4i", 0.3373, 0, 0.3033], ["Np", "2a", 0, 0, 0], ["O", "4i", 0.1177, 0, 0.7554], ["Cl", "8j", 0.111, 0.261, 0.2189]], "relaxed_in": "r²SCAN+U (U = 1 eV on Np)", "starting_structure": "a calculated one, made by putting other elements into a structure from the Materials Project or the Crystallography Open Database and relaxing it with the learned potential PET-OMat"}, "ground_state": {"method": "r²SCAN+U", "program": "dft", "energy_above_hull_meV_per_atom": 0, "magnetic_order": "ferromagnetic", "kind_of_order_is_decided_in_this_method": false}, "notes_on_the_results": {"notes": ["Because of the f moments of Np, none of the figures below is given as a value.", "They are fitted to E = −Σ J e·e over pairs of unit vectors, so a positive J favours parallel spins. There are 6 couplings, out to 9.2 Å, which take in those of longer bonds. Of the couplings, 1 is too small to tell from none, and taken as none. The fit misses the energies by 0.00 meV per spin, where those energies span 0.19 meV per spin. The spins are Np 1.0 μB, by the orders' net moments. Spin–orbit coupling is left out, and the functional describes the f moments of Np badly, so what follows may be far from the truth. One of the orders lies 0.19 meV per spin below the calculated order.", "The chief couplings in meV, each with the first atom's number of such neighbours: Np–Np +0.01 (2 at 5.40 Å), −0.01 (4 at 6.75 Å), −0.08 (2 at 7.46 Å), 0.00 (4 at 9.07 Å), 0.00 (4 at 9.21 Å).", "All of one atom's couplings add up to: Np −0.21 meV.", "Cooled in UppASD, the model ends in a spiral or canted state, 0.19 meV per spin below this order. In that state the Np–Np pairs at 6.75 Å that are parallel in this order have a mean cosine of −0.07, and the Np–Np pairs at 7.46 Å that are parallel in this order have a mean cosine of −0.99.", "In a classical Monte Carlo (UppASD) the cooled state orders at 0.19 K, against 0.64 K in mean field. That state isn't the collinear order that was calculated. In one direction the order has next to no stiffness, so the Monte Carlo's figure depends much on the shape of the sample that was simulated, and isn't given as a value. The Curie–Weiss temperature is −0.80 K for these classical spins.", "The remaining notes are on the crystal's structure and ground state.", "The magnetic order is undecided, since the lowest states are too close to rank with confidence.", "The gap depends on the order: in r²SCAN+U and on the same k-points, another state, with opposed spins and no net moment, has a gap that is 0.07 eV wider."]}, "run_times": {"this_property": ["r²SCAN+U single point, 6 runs (18 atoms, 24 k-points, spin-polarised): 65 to 86 s each on 4 vCPUs (Intel Xeon), summing to 7.1 min.", "r²SCAN+U single point, 12 runs (spin-polarised): from 19 s (18 atoms, 24 k-points) to 62 s (36 atoms, 15 k-points) on 16 vCPUs (Intel Xeon), summing to 8.7 min.", "UppASD, classical Heisenberg Monte Carlo temperature scan with the model's ground state (1 spin and 8 couplings per cell, supercells of some thousands of spins): 28 s on 16 vCPUs (Intel Xeon).", "Together these used 2.9 vCPU-hours."]}}